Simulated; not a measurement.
{"formula": "TaRu3", "space_group": "P-6m2", "property": "electric field gradients and quadrupole couplings", "method": {"name": "r²SCAN", "program": "dft", "known_error": "In our tests on 74 crystals, 83 quadrupole couplings of various elements lay typically 10% from the measured ones, and within 25% four times in five, though small ones can be far off."}, "notes": ["The gradients are for atoms at rest. Vzz is the tensor's principal value of largest size. A coupling is the size of eQVzz/h, for the isotope's tabulated quadrupole moment Q (Stone, IAEA, INDC(NDS)-0833, 2021). A site's number counts its element's sites in the structure's order.", "Spin–orbit coupling is left out, which can move the gradients at and beside Ta. In our tests it moved some heavy elements' by next to nothing, and Bi's in Bi₂Se₃ by over half."], "caution": "Some of these results are doubtful; see the notes after them.", "structure": {"cell": {"a": 2.754, "c": 8.909}, "sites": [["Ta", "1a", 0, 0, 0], ["Ru", "1b", 0, 0, 0.5], ["Ru", "2h", "1/3", "2/3", 0.2661]], "relaxed_in": "r²SCAN", "starting_structure": "an ordered model of a disordered alloy, made by putting other elements into a structure from the Materials Project or the Crystallography Open Database and relaxing it with the learned potential PET-OMat"}, "values": {"sites": {"Ta": {"Vzz_1e21_V_per_m2": -10.9, "asymmetry": 0.0, "isotope": "181Ta", "quadrupole_coupling_size_MHz": 833, "highest_NQR_line_MHz": 179}, "Ru1": {"Vzz_1e21_V_per_m2": -4.61, "asymmetry": 0.0, "Vzz_axis": "along c", "isotope": "101Ru", "quadrupole_coupling_size_MHz": 51.3, "highest_NQR_line_MHz": 15.4}, "Ru2": {"Vzz_1e21_V_per_m2": -1.64, "asymmetry": 0.0, "Vzz_axis": "along c", "isotope": "101Ru", "quadrupole_coupling_size_MHz": 18.2, "highest_NQR_line_MHz": 5.47}}}, "ground_state": {"method": "r²SCAN", "program": "dft", "energy_above_hull_meV_per_atom": 311, "magnetic_order": "none"}, "notes_on_the_results": {"notes": ["By Löwdin's projections, Ru1's d orbitals hold 7.18 electrons, and dxy + dx²−y² − (dxz + dyz)/2 − dz² is −0.02, with z along the axis of Vzz; Ru2's d orbitals hold 7.21 electrons, and dxy + dx²−y² − (dxz + dyz)/2 − dz² is −0.03, with z along the axis of Vzz. These counts move charge from anions to cations, so they compare only between sites with like neighbours, and to about 0.03 electron. A positive imbalance makes Vzz more positive, but uneven p orbitals, which aren't counted, often outweigh it.", "At Ta, a coarser mesh of k-points may change the gradient by up to a quarter, or by 0.04 × 10²¹ V/m² where it is small.", "The remaining notes are on the crystal's structure and ground state.", "Another structure of this formula, one from the Materials Project in space group Pm-3m, lies 246 meV per atom below the crystal."]}, "run_times": {"this_property": ["r²SCAN single point with electric field gradients (4 atoms, 20,800 k-points): 15 s on 16 vCPUs (AMD EPYC).", "r²SCAN single point with electric field gradients (4 atoms, 8,100 k-points): 21 s on 4 vCPUs (AMD EPYC).", "r²SCAN single point (4 atoms, 4,608 k-points): 22 s on 4 vCPUs (AMD EPYC).", "Together these used 6.9 vCPU-minutes."]}}